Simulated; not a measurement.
{"formula": "PdPt5Ga2", "space_group": "Pbam", "property": "orbital make-up of the electronic states", "method": {"name": "r²SCAN, with Löwdin's projections of the states", "program": "our DFT code", "known_error": "In our tests on 61 crystals, our DFT code and VASP agreed within 0.05 eV on a centre and 1 point on a share nine times in ten, but another choice of orbitals often changes a share by 10 to 60% of itself, and typically moves a centre by 0.1 eV, or by 0.3 for an early metal's d and 0.7 for a metal's p."}, "notes": ["Our DFT code projects the states on free atoms' orbitals, made orthogonal by Löwdin's method, and our own script averages over energy, so counts and shares are approximate.", "A shell's centre is the mean energy of the middle 80% of its filled states, over all its element's atoms, and its marks are the means around their 10% and 90% points. Its count includes its share of the bonds, so a formally empty shell has one too.", "Energies are from the Fermi level, and states are counted down to −12 eV, or −17 for Ga 4s and Ga 4p. A shell may have gaps between its marks, so its centre is a mean and needn't be a level. Weight in a distant band can pull a mark far out, and the centre too.", "Densities of states are of both spins, and are converged to about 5%, except beside narrow peaks and in dips. Those at the Fermi level are averaged over about 0.1 eV, so beside a steep edge they take in its tail.", "The rest of the states lies in shells that aren't named, such as most elements' outer s, or in no orbital, as between the atoms. Most metals' empty p shells aren't projected on, so their neighbours' counts and shares take in part of that weight.", "These states are calculated without spin–orbit coupling, which would split Pt 5d."], "structure": {"cell": {"a": 5.511, "b": 11.029, "c": 3.916}, "sites": [["Pd", "2a", 0, 0, 0], ["Pt", "2c", 0, 0.5, 0], ["Pt", "4g", 0.0048, 0.2511, 0], ["Pt", "4h", 0.2498, 0.6255, 0.5], ["Ga", "4h", 0.2469, 0.8763, 0.5]], "relaxed_in": "r²SCAN", "starting_structure": "a calculated one from the Alexandria database"}, "values": {"filled_shells": {"Pd 4d": {"electrons_per_atom": 9.2, "centre_eV": -3.08, "lower_mark_eV": -5.5, "upper_mark_eV": -1.1}, "Pt 5d": {"electrons_per_atom": 8.9, "centre_eV": -3.34, "lower_mark_eV": -5.9, "upper_mark_eV": -1.0}, "Ga 4s": {"electrons_per_atom": 1.3, "centre_eV": -6.57, "lower_mark_eV": -9.5, "upper_mark_eV": -0.5}, "Ga 4p": {"electrons_per_atom": 2.1, "centre_eV": -4.75, "lower_mark_eV": -7.6, "upper_mark_eV": -1.6}}, "states_at_the_fermi_level_per_eV_per_atom": 0.79, "mean_states_per_eV_per_atom_in_ranges_from_the_fermi_level": {"−1.5 to 0 eV": 0.94, "−0.3 to 0 eV": 0.76, "0 to 0.3 eV": 0.6, "0 to 1.5 eV": 0.25}, "shares_at_the_fermi_level_percent": {"Pt 5d": 70, "Pd 4d": 13, "Ga 4s": 7, "Ga 4p": 5, "the rest": 7}, "states_at_the_fermi_level_per_eV_per_atom_of_its_element": {"Pd 4d": 0.79, "Pt 5d": 0.88, "Ga 4s": 0.21, "Ga 4p": 0.14}}, "ground_state": {"method": "r²SCAN", "program": "our DFT code", "energy_above_hull_meV_per_atom": 27, "magnetic_order": "none"}, "notes_on_the_results": {"notes": ["Within 1.5 eV of the Fermi level the density of states, per eV and atom and averaged over about 0.1 eV, is highest (1.66) at the lower end of that range. Within 1.5 eV of the Fermi level it is lowest (0.068) at +0.80 eV."]}, "run_times": {"this_property": ["Our DFT code, r²SCAN single point with density of states (16 atoms, 252 k-points, 1,224-point k-mesh for the density of states): 1.9 min on 16 vCPUs (Intel Xeon)."]}}